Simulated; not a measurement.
{"title": "The residual resistivity of Ru (hcp) with S on sites of Ru, 12.0 for each 100 of all its sites", "composition, at.%": {"Ru": 88.0, "S": 12.0}, "the perfect crystal": "Ru (hcp), P6_3/mmc (194)", "series": ["The residual resistivity of Ru (hcp) with S on sites of Ru", "The residual resistivity of Ru (hcp) with defects, about 12 for each 100 of all the crystal's sites", "The residual resistivity of metals with S on sites of the host, about 12 for each 100 of all the crystal's sites"], "method": "The Kubo–Greenwood formula, summed by our own script on the levels and velocities of plane-wave PAW DFT in VASP 6.6.1, in r²SCAN, PBEsol and LDA, all on structures that PBEsol relaxed at 400 eV on 2×2×2 k-points. Each method has one self-consistent run on each cell, on 8 other inequivalent k-points, at 400 eV, with a Gaussian smearing of 0.1 eV and the PBE PAW datasets S and Ru. The runs have no spin, and no moments were tried. A periodic cell conducts perfectly by itself, so each one's conductivity, as a mean over directions, was summed with an added scattering rate η of 0.1 to 0.5 eV (a Lorentzian's half width), and fitted to 1/(ρ + aη) + cη. The result is the cells' mean ρ, and the extrapolation is our own. The atoms are at rest, so it leaves out phonons, as well as grain boundaries, surfaces, spin–orbit coupling and localisation beyond the cell.", "structures found by": "Three supercells of different shapes each had 192 Ru sites. In each, 23 random Ru atoms were replaced by S. Each cell was shaken and relaxed on the learned potential PET-MAD, and PBEsol then relaxed its atoms and its cell. The disorder is frozen in, and wasn't annealed. We didn't calculate whether the crystal would hold so much, or would hold it in this form, so a real film may instead have other defects, clusters or a second phase.", "our tests": "We compared about 680 of our results with about 3 defects for each 100 sites, in PBEsol, with the dilute limit by another method and program, which they needn't match exactly. In hosts with ample carriers, about 530 defects with no spin gave a median of 0.99 times that limit, with four fifths between 0.78 and 1.22 times, and all between 0.3 and 2.5. Another 70 weak scatterers, whose limit is under 5 µΩ·cm, gave 0.8 to 2.3 times, and 34 that were run with spin 0.2 to 1.9. In semimetals and other hosts with few carriers, 46 gave 0.1 to 3.3 times. That leaves out the cases that we call unresolved and ten whose guests lay in another place, and no larger amount was compared. The functionals share these errors, so their spread is no bound on them.", "lab check": "This method narrowly passed its lab check on crystals. r²SCAN (or PBEsol, for three with moments) was off by a factor of 1.32 on average, where our limit for passing is 1.35, against the measured residual resistivities of 21 crystals with 2 to 26% of vacancies or solutes. It gave 0.6 to 1.3 times the measured value, but 3.5 times for one nitride whose perfect crystal is unstable. It put in the right order all ten pairs that differ only in amount, and whose measured values differ by over 20%. None had interstitials or exchanged atoms, and none was of NiAl, TiN, Ru, Mo, Rh or Ir.", "doubts": ["Some of these results are doubtful; see the notes after them."], "results": {"r²SCAN": {"the residual resistivity, in µΩ·cm": 74.2, "the same from each cell alone, µΩ·cm": [71.4, 74.3, 76.9], "the same from η of 0.2 to 0.6 eV, µΩ·cm": 74.5, "the same for the perfect crystal, which should give zero, µΩ·cm": 0.3, "states at the Fermi level, per eV and atom": 0.83, "the perfect crystal's states there": 0.83}, "PBEsol": {"the residual resistivity, in µΩ·cm": 73.5, "the same from each cell alone, µΩ·cm": [70.8, 73.7, 76.1], "the same from η of 0.2 to 0.6 eV, µΩ·cm": 73.8, "the same for the perfect crystal, which should give zero, µΩ·cm": 0.3, "states at the Fermi level, per eV and atom": 0.87, "the perfect crystal's states there": 0.85}, "LDA": {"the residual resistivity, in µΩ·cm": 73.0, "the same from each cell alone, µΩ·cm": [70.2, 73.1, 75.6], "the same from η of 0.2 to 0.6 eV, µΩ·cm": 73.3, "the same for the perfect crystal, which should give zero, µΩ·cm": 0.3, "states at the Fermi level, per eV and atom": 0.86, "the perfect crystal's states there": 0.86}}, "the methods' range, as % of their mean": 2, "the resistivity over the number of defects for each 100 of all the sites, µΩ·cm": {"r²SCAN": 6.2, "PBEsol": 6.1, "LDA": 6.1}, "each element's rough share of the states at the Fermi level within the atoms' spheres, in r²SCAN, %": {"Ru": 98, "S": 2}, "the relaxed cells, in PBEsol": {"density, g/cm³": 11.5, "the perfect crystal's density, g/cm³": 12.7, "swelling over the perfect crystal with as many sites, % by volume (unsure by 0.5 points or more)": 1.4, "the largest principal strain of any cell against the perfect crystal, at equal volumes, % (unsure by up to 2 points)": 0.9, "rms move of the atoms from their sites, Å": 0.25, "shortest and typical distance from an atom of the first element to the nearest of the second, Å": {"S–S": [2.93, 3.08], "S–Ru": [2.18, 2.32], "Ru–Ru": [2.46, 2.59]}}, "the first cell": {"vectors, Å": [[5.399, -9.383, -8.441], [10.821, -0.053, 8.514], [-5.337, -9.381, 8.478]], "atoms, Å": [["S", 0.02, -12.88, 0.9], ["S", 3.75, -14.64, 5.4], ["S", 5.91, -12.32, 5.3], ["S", 4.16, -10.67, 1.22], ["S", 3.92, -9.9, 5.71], ["S", 3.63, -8.44, 3.04], ["S", 2.86, -8.26, 9.79], ["S", 8.09, -17.17, 4.88], ["S", 6.4, -8.4, -0.53], ["S", 5.84, -6.59, 3.6], ["S", 5.03, -6.3, 7.14], ["S", 9.8, -14.62, 5.36], ["S", 7.73, -12.31, 1.14], ["S", 6.38, -8.72, -5.59], ["S", 10.71, -10.48, 2.91], ["S", 10.89, -10.76, 7.06], ["S", 8.11, -8.26, -3.26], ["S", 6.68, -3.62, 2.91], ["S", 10.89, -13.13, 1.28], ["S", 10.4, -10.96, -0.88], ["S", 7.03, -1.31, 5.37], ["S", 12.3, -8.42, -0.79], ["S", 1.37, -3.49, -1.19], ["Ru", 1.41, -14.91, 1.14], ["Ru", 2.79, -15.64, 3.33], ["Ru", 1.38, -13.24, 3.19], ["Ru", 0.07, -12.49, 5.31], ["Ru", 1.37, -13.23, 7.49], ["Ru", -1.28, -10.15, 5.32], ["Ru", 0.03, -10.91, 7.45], ["Ru", -2.68, -7.82, 5.32], ["Ru", -1.33, -8.59, 7.48], ["Ru", 2.75, -17.21, 1.19], ["Ru", 4.18, -18.02, 3.37], ["Ru", 5.42, -15.54, 7.32], ["Ru", 2.78, -12.55, 1.11], ["Ru", 4.07, -13.33, 3.25], ["Ru", 2.67, -12.49, 5.33], ["Ru", 4.09, -13.29, 7.48], ["Ru", 1.32, -10.18, 1.06], ["Ru", 2.77, -10.93, 3.18], ["Ru", 1.37, -10.15, 5.35], ["Ru", 2.78, -10.92, 7.44], ["Ru", 1.4, -10.2, 9.55], ["Ru", 2.76, -10.98, 11.74], ["Ru", 0.02, -7.84, 1.08], ["Ru", 1.3, -8.63, 3.19], ["Ru", 0.02, -7.83, 5.33], ["Ru", 1.37, -8.55, 7.45], ["Ru", -0.03, -7.79, 9.59], ["Ru", 1.33, -8.65, 11.61], ["Ru", -1.33, -5.48, 5.32], ["Ru", 0.0, -6.27, 7.43], ["Ru", 4.1, -14.89, 1.18], ["Ru", 5.49, -15.68, 3.28], ["Ru", 2.74, -12.48, -3.13], ["Ru", 4.09, -13.29, -1.02], ["Ru", 7.3, -15.08, 5.3], ["Ru", 8.16, -15.68, 7.6], ["Ru", 5.42, -12.63, 1.13], ["Ru", 6.83, -13.37, 3.26], ["Ru", 6.8, -13.32, 7.41], ["Ru", 5.51, -12.55, 9.54], ["Ru", 6.83, -13.34, 11.71], ["Ru", 4.11, -10.14, -3.11], ["Ru", 5.37, -11.0, -1.04], ["Ru", 5.56, -11.07, 3.23], ["Ru", 5.52, -10.96, 7.47], ["Ru", 4.16, -10.25, 9.6], ["Ru", 5.5, -11.01, 11.7], ["Ru", 2.76, -7.8, -3.17], ["Ru", 4.06, -8.55, -1.07], ["Ru", 2.64, -7.79, 1.04], ["Ru", 2.74, -7.84, 5.34], ["Ru", 4.05, -8.5, 7.64], ["Ru", 4.15, -8.69, 11.74], ["Ru", 9.47, -18.04, 7.47], ["Ru", 1.36, -5.48, 1.08], ["Ru", 2.64, -6.24, 3.17], ["Ru", 1.36, -5.48, 5.3], ["Ru", 2.64, -6.22, 7.35], ["Ru", 6.74, -14.92, 1.06], ["Ru", 8.18, -15.75, 2.89], ["Ru", -0.02, -3.15, 1.09], ["Ru", 1.37, -3.91, 3.16], ["Ru", 5.44, -12.54, -3.14], ["Ru", 6.78, -13.33, -1.05], ["Ru", 9.52, -14.92, 9.61], ["Ru", 0.03, -15.57, 3.24], ["Ru", 8.22, -12.48, 5.31], ["Ru", 9.47, -13.42, 7.44], ["Ru", 8.15, -12.54, 9.57], ["Ru", -1.28, -13.3, 3.21], ["Ru", 6.73, -10.11, 1.08], ["Ru", 8.19, -11.07, 3.1], ["Ru", 6.95, -10.2, 5.32], ["Ru", 8.17, -10.98, 7.49], ["Ru", 6.84, -10.22, 9.6], ["Ru", 8.2, -11.01, 11.7], ["Ru", 6.84, -10.22, 13.83], ["Ru", -2.61, -10.9, 7.42], ["Ru", 5.55, -7.81, -3.18], ["Ru", 5.33, -7.65, 1.39], ["Ru", 6.87, -8.7, 3.26], ["Ru", 5.48, -8.0, 5.43], ["Ru", 6.9, -8.69, 7.49], ["Ru", 5.63, -7.87, 9.65], ["Ru", 6.85, -8.69, 11.72], ["Ru", 5.54, -7.94, 13.85], ["Ru", -4.0, -8.61, 7.48], ["Ru", 4.05, -5.47, -3.14], ["Ru", 5.4, -6.23, -1.02], ["Ru", 4.0, -5.46, 1.04], ["Ru", 4.09, -5.51, 5.16], ["Ru", 4.23, -5.62, 9.41], ["Ru", 5.46, -6.35, 11.7], ["Ru", 10.83, -15.69, 7.46], ["Ru", -2.62, -12.51, 5.31], ["Ru", 4.09, -3.93, -1.04], ["Ru", 2.66, -3.13, 1.04], ["Ru", 3.96, -3.91, 3.13], ["Ru", 2.76, -3.2, 5.32], ["Ru", 4.17, -3.78, 7.42], ["Ru", 9.51, -13.51, 3.3], ["Ru", 1.36, -0.84, 1.09], ["Ru", 2.76, -1.65, 3.21], ["Ru", 6.82, -10.21, -3.15], ["Ru", 8.02, -11.04, -1.01], ["Ru", 0.0, -17.17, 1.05], ["Ru", 10.94, -12.52, 5.41], ["Ru", 1.43, -13.35, -0.99], ["Ru", 9.39, -9.96, 0.94], ["Ru", 9.52, -10.2, 5.28], ["Ru", 9.55, -10.21, 9.63], ["Ru", 0.04, -10.94, 3.22], ["Ru", 9.22, -8.4, -1.23], ["Ru", 8.08, -7.74, 1.08], ["Ru", 9.47, -8.52, 3.16], ["Ru", 8.19, -7.86, 5.37], ["Ru", 9.54, -8.61, 7.46], ["Ru", 8.19, -7.93, 9.61], ["Ru", -1.32, -8.6, 3.22], ["Ru", 1.34, -14.75, 5.35], ["Ru", 8.07, -6.12, -0.96], ["Ru", 6.7, -5.41, 1.13], ["Ru", 8.15, -6.25, 3.27], ["Ru", 6.82, -5.61, 5.55], ["Ru", 8.23, -6.35, 7.52], ["Ru", 6.88, -5.61, 9.61], ["Ru", 8.17, -6.32, 11.72], ["Ru", 12.26, -14.92, 5.39], ["Ru", 2.73, -15.64, -0.97], ["Ru", 5.36, -3.08, 1.05], ["Ru", 5.5, -3.29, 5.22], ["Ru", 6.84, -3.95, 7.5], ["Ru", 12.23, -13.38, 3.27], ["Ru", -1.29, -10.13, 9.59], ["Ru", 5.38, -1.55, 3.2], ["Ru", 9.53, -10.3, -3.03], ["Ru", 12.28, -10.19, 5.34], ["Ru", 2.78, -10.92, -0.98], ["Ru", 10.8, -7.79, 0.97], ["Ru", 12.18, -8.64, 3.21], ["Ru", 10.89, -7.86, 5.33], ["Ru", 1.41, -8.56, -1.05], ["Ru", 9.48, -5.48, 1.1], ["Ru", 10.83, -6.29, 3.18], ["Ru", 9.55, -5.55, 5.34], ["Ru", 10.84, -6.34, 7.47], ["Ru", 9.54, -5.52, 9.6], ["Ru", 0.02, -6.27, 3.21], ["Ru", 2.8, -12.51, 9.58], ["Ru", 9.55, -3.97, 3.21], ["Ru", 8.17, -3.35, 5.37], ["Ru", 9.46, -4.0, 7.48], ["Ru", 8.19, -3.16, 9.6], ["Ru", -1.32, -3.91, 3.21], ["Ru", 8.21, -1.73, 7.42], ["Ru", 12.16, -10.21, 1.02], ["Ru", 13.58, -11.01, 3.24], ["Ru", 5.84, -17.45, 5.57], ["Ru", 13.54, -7.88, 1.18], ["Ru", 4.05, -8.61, -5.25], ["Ru", 6.8, -14.86, 9.55], ["Ru", 13.52, -6.29, 3.25], ["Ru", 12.19, -5.53, 5.32], ["Ru", 2.73, -6.28, -1.06], ["Ru", 10.84, -3.16, 5.32], ["Ru", 4.21, -10.26, 13.83], ["Ru", 10.81, -1.58, 7.49], ["Ru", 14.85, -10.2, 1.13], ["Ru", 5.36, -10.99, -5.24]]}, "notes_on_the_results": {"doubts": ["In the relaxation up to 13 of a cell's atoms on sites moved by over 0.6 Å, so many of its defects may have changed their form, and the name says only how they began."]}, "run_times": ["relaxations with the learned potential PET-MAD, and not DFT, 4 runs (192 atoms): 36 to 140 s each on 4 vCPUs (AMD EPYC).", "PBEsol relaxation, in VASP, 7 runs (192 atoms): 1,174 to 6,966 s each on 32 vCPUs (AMD EPYC, Intel Xeon).", "r²SCAN single point with optical matrix elements, in VASP, 6 runs (192 atoms): 1,785 to 5,701 s each on 32 vCPUs (AMD EPYC, Intel Xeon).", "PBEsol single point with optical matrix elements, in VASP, 6 runs (192 atoms): 1,512 to 4,675 s each on 32 vCPUs (AMD EPYC, Intel Xeon).", "LDA single point with optical matrix elements, in VASP, 6 runs (192 atoms): 1,938 to 4,185 s each on 32 vCPUs (AMD EPYC, Intel Xeon)."]}